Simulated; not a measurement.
{"formula": "CaNiGeH", "space_group": "P4/nmm", "property": "electric field gradients and quadrupole couplings", "method": {"name": "r²SCAN", "program": "our DFT code", "known_error": "In our tests on 74 crystals, 83 quadrupole couplings of various elements lay typically 10% from the measured ones, and within 25% four times in five, though small ones can be far off."}, "notes": ["The gradients are for atoms at rest. Vzz is the tensor's principal value of largest size. A coupling is the size of eQVzz/h, for the isotope's tabulated quadrupole moment Q (Stone, IAEA, INDC(NDS)-0833, 2021).", "The gradient at Ni is less sure than the known error says. In our repeats of gradients over 0.3 × 10²¹ V/m² that passed our other checks, our DFT code's and VASP's sizes differed by over a quarter at 17 of 48 sites of Ni and 12 of 44 of Ir, against 4% of all others.", "Our tests had no ²H."], "caution": "Some of these results are doubtful; see the notes after them.", "structure": {"origin_choice": 2, "cell": {"a": 3.961, "c": 7.806}, "sites": [["Ca", "2c", 0.25, 0.25, 0.3479], ["Ni", "2a", 0.75, 0.25, 0], ["Ge", "2c", 0.25, 0.25, 0.8452], ["H", "2b", 0.75, 0.25, 0.5]], "relaxed_in": "r²SCAN", "starting_structure": "a measured one from the Crystallography Open Database"}, "values": {"sites": {"Ca": {"Vzz_1e21_V_per_m2": 0.52, "asymmetry": 0.0, "Vzz_axis": "along c", "isotope": "43Ca", "quadrupole_coupling_size_MHz": 0.513, "highest_NQR_line_MHz": 0.11}, "Ni": {"Vzz_1e21_V_per_m2": 0.48, "asymmetry": 0.0, "isotope": "61Ni", "quadrupole_coupling_size_MHz": 1.88, "highest_NQR_line_MHz": 0.938}, "Ge": {"Vzz_1e21_V_per_m2": 3.7, "asymmetry": 0.0, "isotope": "73Ge", "quadrupole_coupling_size_MHz": 17.5, "highest_NQR_line_MHz": 2.92}, "H": {"Vzz_1e21_V_per_m2": -0.09, "asymmetry": 0.0, "isotope": "2H", "quadrupole_coupling_size_MHz": 0.006, "highest_NQR_line_MHz": 0.0045}}}, "ground_state": {"method": "r²SCAN", "program": "our DFT code", "energy_above_hull_meV_per_atom": 30, "magnetic_order": "none"}, "notes_on_the_results": {"notes": ["At Ni, Ge and H, a coarser mesh of k-points may change the gradient by up to a quarter, or by 0.04 × 10²¹ V/m² where it is small."]}, "run_times": {"this_property": ["Our DFT code, r²SCAN single point with electric field gradients (8 atoms, 3,150 k-points): 12 s on 16 vCPUs (AMD EPYC).", "Our DFT code, r²SCAN single point with electric field gradients (8 atoms, 1,536 k-points): 30 s on 4 vCPUs (AMD EPYC).", "Together these used 5.2 vCPU-minutes."]}}